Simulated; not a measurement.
{"formula": "CsAlSbH", "space_group": "R3m", "property": "relaxed structure and formation energy", "method": {"name": "r²SCAN+rVV10", "program": "dft"}, "notes": ["A learned potential took the relaxation's first steps, and DFT finished it. No distortion of lower symmetry was looked for, except any that an order of spins or orbitals brings, so the crystal may be unstable against one.", "The values with spin–orbit coupling rest on a further run, with no atom moved. All the others leave it out.", "The hull is built from a list of measured and predicted phases of these elements, in the same method. Most of those were relaxed by a learned potential and then loosely by DFT, which in a few left the potential's cell as it was.", "The formation energy leaves out zero-point energy, which matters with so much hydrogen.", "The formation energy is relative to bcc Cs, fcc Al, rhombohedral Sb and H₂ molecules.", "Our list of phases has no other structure of this formula, so none was compared.", "The gap in r²SCAN+rVV10 is typically 20 to 30% too narrow, by our tests.", "With spin–orbit coupling a gap in r²SCAN+rVV10 is usually too narrow, so it needn't be nearer the real one than the gap without."], "values": {"formation_energy_eV_per_atom": -0.468, "energy_above_hull_meV_per_atom": 0, "cohesive_energy_eV_per_atom": 2.88, "band_gap_eV": 2.03, "gap_is_direct": false, "least_direct_gap_eV": 2.21, "density_g_per_cm3": 4.06, "volume_Å3_per_atom": 28.92, "magnetic_order": "none", "formation_energy_with_spin_orbit_eV_per_atom": -0.467, "band_gap_with_spin_orbit_eV": 1.84, "least_direct_gap_with_spin_orbit_eV": 2.04, "dimensions_of_bonding": 3, "is_polar": true, "nearest_neighbours_Å": {"Al–H": 1.65, "Al–Sb": 2.7, "Cs–H": 2.93}, "neighbours": {"Cs": "3 H at 2.93 Å and 4 Sb (3 at 3.84 and 1 at 3.98 Å)", "Al": "1 H at 1.65 Å and 3 Sb at 2.70 Å [AlHSb₃ tetrahedron]", "Sb": "3 Al at 2.70 Å and 4 Cs (3 at 3.84 and 1 at 3.98 Å)", "H": "1 Al at 1.65 Å and 3 Cs at 2.93 Å [HAlCs₃ tetrahedron, angles 98 to 120°]"}, "lowest_mixture_of_other_formulas": [{"formula": "Cs3Al2Sb3", "space_group": "P2_1/m", "share_of_atoms": 0.444, "formation_energy_eV_per_atom": -0.575, "structure_is_by_analogy": true}, {"formula": "Cs3Al2H9", "space_group": "P6_3/mmc", "share_of_atoms": 0.389, "formation_energy_eV_per_atom": -0.356, "structure_is_from": "Alexandria"}, {"formula": "AlSb", "space_group": "F-43m", "share_of_atoms": 0.167, "formation_energy_eV_per_atom": -0.238, "structure_is_from": "the Materials Project"}], "energy_above_that_mixture_meV_per_atom": -34}, "structure": {"cell": {"a": 4.415, "c": 20.56}, "sites": [["Cs", "3a", 0, 0, 0], ["Al", "3a", 0, 0, 0.4841], ["Sb", "3a", 0, 0, 0.1935], ["H", "3a", 0, 0, 0.4037]], "relaxed_in": "r²SCAN+rVV10", "before_relaxation": {"source": "a calculated one from the Alexandria database", "space_group": "R3m", "cell": {"a": 4.467, "c": 20.782}, "sites": [["Cs", "3a", 0, 0, 0], ["Al", "3a", 0, 0, 0.4835], ["Sb", "3a", 0, 0, 0.1933], ["H", "3a", 0, 0, 0.4032]]}}, "notes_on_the_results": {"notes": ["The relaxed crystal is itself among the listed phases, one from Alexandria.", "No moments survive from a start with parallel spins.", "The band gap is indirect, from the zone-boundary point k = (0, 0, 1.5) to the zone-boundary point k = (0, 0.5, 1). The least direct gap lies at the zone-boundary point k = (0, 0, 1.5). Here k is in the reciprocal axes of the conventional cell."], "on_the_method": {"known_error": "On compounds with a large volume per atom in our tests, it missed measured formation enthalpies by 0.06 eV per atom and volumes by 1.7% on average. Its competing phases and elements may have used any of our builds. Put on one zero, their energies agreed within 0.13 meV per atom in nine of ten, but about one magnetic run in fifty ended in another state."}}, "run_times": {"relaxation_and_ground_state": ["The learned potential PET-MAD, first guess at the structure, which DFT may not use (4 atoms): 14 s on 4 vCPUs (Intel Xeon).", "r²SCAN+rVV10 single point, 3 runs (4 atoms): from 5 s (49 k-points) to 6 s (392 k-points) on 4 vCPUs (AMD EPYC), summing to 17 s.", "r²SCAN+rVV10 relaxation (4 atoms, 108 k-points, 6 steps): 7 s on 4 vCPUs (AMD EPYC).", "r²SCAN+rVV10 single point with band energies, 2 runs (4 atoms, 108 k-points): 4 s (bands at 68 k-points) and 7 s (bands at 32 k-points) on 4 vCPUs (AMD EPYC).", "r²SCAN+rVV10+SOC single point with band energies (4 atoms, 49 k-points, bands at 10 k-points): 8 s on 4 vCPUs (AMD EPYC).", "r²SCAN+rVV10+SOC single point with band energies (4 atoms, 49 k-points, with a search for the band edges over many further k-points): 3 s on 16 vCPUs (AMD EPYC).", "Together these used 4.6 vCPU-minutes."]}}